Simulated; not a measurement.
{"formula": "Sn2GeTe3", "space_group": "P-3m1", "property": "band gap", "method": {"name": "HSE06, without phonons or spin–orbit coupling, but for the values that name the coupling", "program": "dft"}, "notes": ["The change that spin–orbit coupling makes to the gap is from HSE06 made self-consistent with it.", "In our tests on 16 gaps under 4 eV, HSE06 with the coupling was 0.2 eV narrower than measured on average, and it can be 1 eV narrower in an ionic crystal.", "The remaining notes are on the crystal's structure and ground state.", "The ground state's two gaps alone don't show whether spin–orbit coupling has inverted the bands."], "caution": "Some of these results are doubtful; see the notes after them.", "structure": {"cell": {"a": 4.376, "c": 10.744}, "sites": [["Sn", "2d", "1/3", "2/3", 0.3258], ["Ge", "1a", 0, 0, 0], ["Te", "1b", 0, 0, 0.5], ["Te", "2d", "1/3", "2/3", 0.8475]], "relaxed_in": "r²SCAN+rVV10", "starting_structure": "a calculated one from the Materials Project"}, "values": {"band_gap_eV": 0.28, "gap_type": "direct", "valence_top_at": "A", "conduction_bottom_at": "A", "least_direct_gap_eV": 0.28, "band_gap_with_spin_orbit_eV": 0.0}, "ground_state": {"method": "r²SCAN+rVV10", "program": "dft", "energy_above_hull_meV_per_atom": 21, "band_gap_eV": 0.11, "band_gap_with_spin_orbit_eV": 0.06, "magnetic_order": "none"}, "notes_on_the_results": {"notes": ["With the coupling, any gap is under 0.05 eV.", "The remaining notes are on the crystal's structure and ground state.", "Learned potentials relaxed some other structures of this formula and put them higher, and DFT didn't calculate them, so one may still be lower."], "on_the_method": {"known_error": "In our tests on 27 semiconductors to which it gave under 1 eV, HSE06 missed the measured gap by 0.2 eV on average."}}, "run_times": {"this_property": ["HSE06 single point with band energies, 4 runs (6 atoms, 72 k-points): from 16 s to 21 s (both of those: bands at 3 k-points) on 16 vCPUs (AMD EPYC), summing to 77 s.", "HSE06+SOC single point with band energies (6 atoms, 72 k-points, bands at 1 k-point): 2.6 min on 16 vCPUs (AMD EPYC).", "Together these used 62 vCPU-minutes."]}}